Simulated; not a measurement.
{"material": "Nb₂AlC on α-Ga₂O₃(0001)", "family": "contacts to zinc oxide and gallium oxide", "design": {"semiconductor": "alpha-Ga2O3", "face": "(0001)", "contact": "Nb2AlC"}, "name": "Nb₂AlC on α-Ga₂O₃(0001)", "semiconductor": "alpha-Ga2O3", "semiconductor_face": "(0001)", "contact": "Nb2AlC", "contact_structure": "MAX phase", "contact_space_group": "P6_3/mmc", "spin": "none, so any magnetic order is left out", "terminating_element": null, "segregated_element": null, "method": "Periodic cells of alternating semiconductor and contact, each with two interfaces and its own orientation of the contact, which takes the strain. The learned potential PET-MAD chose each cell's endings and arrangement. Our DFT code then relaxed all but the semiconductor's middle in r²SCAN (PAW, 480 eV). A barrier joins r²SCAN's Fermi level to the bulk's HSE06 band edges through the electrostatic potential in that middle, with spin–orbit coupling in the valence edge. It and the interface energy are means of the cell's two interfaces. The interface energy is against the bulk semiconductor and the strained contact, whose strain energy is the learned potential's, at the chemical potentials given, which are in the middle of any range that is left free, and against the pure element for any added atoms. That with no reservoir has each cell at the potentials that favour it least, of those that the two crystals allow. A relaxation has settled once its forces are under 0.12 eV/Å and the next step promises under 0.03 eV, or once they are under 0.35 eV/Å and two steps have gained under 0.03 eV.", "check_against_measurements": {"summary": "This method failed its comparison with measurements on such contacts. Against published electron barriers of 28 contacts on ZnO and β-Ga₂O₃, it was 0.57 eV off (root mean square), and 0.28 eV too low on average. The difference between two contacts was 0.75 eV off, which is worse than the 0.25 eV of predicting none, as it makes barriers vary with the metal far more than measured ones do. Compounds and interface energies are unchecked. That comparison came before the search was made to favour stoichiometric faces, and a rerun of most of its cases was still worse than predicting none. The calculated gaps of ZnO and β-Ga₂O₃ are only 2.50 and 4.19 eV, against a measured 3.35 (as quoted in Allen's thesis, University of Canterbury, 2008) and 4.88 (as quoted by Mock et al., Physical Review B 96, 245205, 2017), so hole barriers are probably too low. So these values are this method's, and aren't known to be a real contact's.", "properties": {}}, "notes": ["every interface is clean and at 0 K; the search lets the outer 3 to 4 Å of each crystal mix, which for a reactive metal can take up most or all of the contact, as that may be only 11 Å thick", "the search is short and can miss the lowest arrangement, and the barriers have no image lowering or band bending", "the k-mesh is shifted to leave out the zone's centre, so states at a band's very edge aren't sampled; a negative barrier means that the Fermi level lies in the band, and its size is rough", "VASP supplied the band edges' small steps from the k-mesh to the true extrema, and the spin–orbit shift", "in choosing the cells, any more or less O than a stoichiometric face has was priced at whichever end of the semiconductor's range of chemical potentials favours it least"], "caution": "Some of these results are doubtful; see the notes after them.", "electron_barrier_eV": -0.01, "hole_barrier_eV": 4.63, "hse06_band_gap_eV": 4.62, "interface_energy_J_per_m2": -2.21, "interface_energy_with_no_reservoir_J_per_m2": 1.7, "values_are": "means over the cells", "cells_without_a_result": 0, "barrier_standard_error_eV": 0.27, "barrier_standard_error_is": "from the 0.27 eV by which such a contact's cells usually scatter", "chemical_potentials_against_the_elements_eV": {"Ga": -2.59, "O": -1.72, "Nb": -0.42, "Al": -0.83, "C": -0.83}, "cells": [{"contact_face": "(0001)", "contact_strains_percent": [5.1, 5.1], "area_angstrom2": 64.5, "formula": "C21Al28Ga53Nb42O91", "electron_barrier_eV": -0.01, "hole_barrier_eV": 4.63, "interface_energy_J_per_m2": -2.21, "k_mesh": [4, 4, 1], "largest_force_eV_per_angstrom": 0.127, "relaxation_settled": true, "thickest_mixed_layer_angstrom": 0.8, "contact_atoms": 91, "contact_atoms_over_3.6_angstrom_from_the_semiconductors": 70, "structure_from_the_learned_potential": {"lattice_angstrom": [[0.0, 8.633, 0.0], [-7.476, -4.317, 0.0], [0.85, 1.297, 43.227]], "species": ["Nb", "Nb", "Nb", "Nb", "Nb", "Nb", "Nb", "Al", "Al", "Al", "Al", "Al", "Al", "O", "O", "O", "O", "O", "O", "O", "O", "Al", "O", "Ga", "Ga", "Ga", "Ga", "Ga", "O", "O", "O", "O", "O", "O", "O", "O", "O", "Ga", "Ga", "Ga", "Ga", "Ga", "Ga", "O", "O", "O", "O", "O", "O", "O", "O", "O", "Ga", "Ga", "Ga", "Ga", "Ga", "Ga", "O", "O", "O", "O", "O", "O", "O", "O", "O", "Ga", "Ga", "Ga", "Ga", "Ga", "Ga", "O", "O", "O", "O", "O", "O", "O", "O", "O", "Ga", "Ga", "Ga", "Ga", "Ga", "Ga", "O", "O", "O", "O", "O", "O", "O", "O", "O", "Ga", "Ga", "Ga", "Ga", "Ga", "Ga", "O", "O", "O", "O", "O", "O", "O", "O", "O", "Ga", "Ga", "Ga", "Ga", "Ga", "Ga", "O", "O", "O", "O", "O", "O", "O", "O", "O", "Ga", "Ga", "Ga", "Ga", "Ga", "Ga", "O", "O", "O", "O", "O", "O", "O", "O", "O", "Ga", "Ga", "Ga", "Ga", "Ga", "Ga", "O", "O", "O", "O", "O", "O", "O", "O", "O", "Al", "Al", "Al", "Al", "Al", "Al", "Al", "O", "Nb", "Nb", "Nb", "Nb", "Nb", "Nb", "Nb", "C", "C", "C", "C", "C", "C", "C", "Nb", "Nb", "Nb", "Nb", "Nb", "Nb", "Nb", "Al", "Al", "Al", "Al", "Al", "Al", "Al", "Nb", "Nb", "Nb", "Nb", "Nb", "Nb", "Nb", "C", "C", "C", "C", "C", "C", "C", "Nb", "Nb", "Nb", "Nb", "Nb", "Nb", "Nb", "Al", "Al", "Al", "Al", "Al", "Al", "Al", "Nb", "Nb", "Nb", "Nb", "Nb", "Nb", "Nb", "C", "C", "C", "C", "C", "C", "C"], "cartesian_positions_angstrom": [[-4.784, 1.43, -14.948], [-6.933, -1.002, -14.906], [-0.501, 6.35, -14.884], [-5.901, 4.523, -14.851], [-3.786, -1.662, -14.822], [-2.616, 3.845, -14.872], [-1.605, 0.743, -14.824], [-6.211, 1.209, -12.736], [-3.863, 2.77, -12.705], [-5.832, -1.936, -12.516], [-3.106, -0.205, -12.511], [-1.078, 3.818, -12.479], [-0.059, 8.428, -12.132], [-4.04, -1.799, -12.006], [-6.673, -0.261, -11.719], [-3.795, 1.251, -11.622], [-1.587, 5.309, -11.508], [-6.753, 2.516, -11.54], [-6.642, -3.089, -11.41], [-4.221, 3.839, -11.294], [-1.751, -0.357, -11.212], [-3.332, 5.354, -11.189], [-1.327, 2.668, -11.144], [-2.438, 1.48, -10.277], [-0.059, 5.597, -10.274], [-7.297, -1.806, -9.915], [-4.978, 3.024, -9.71], [-2.341, -1.282, -9.532], [-3.217, 5.716, -9.409], [-5.858, 1.432, -9.2], [-5.695, -1.54, -9.034], [-3.226, 2.751, -9.002], [-3.276, 0.175, -9.004], [-0.644, 7.004, -8.965], [-0.957, 1.312, -8.954], [-0.631, 4.34, -8.971], [-5.793, 4.428, -8.912], [-5.029, -0.002, -8.182], [-2.405, 4.292, -8.172], [-7.432, 4.276, -8.03], [-5.047, -2.866, -7.704], [-7.472, 1.393, -7.47], [-2.483, 1.429, -7.468], [-4.184, -1.352, -6.875], [-3.978, 4.345, -6.861], [-1.752, 5.628, -6.8], [-1.526, -0.051, -6.747], [-4.244, 1.319, -6.773], [-1.707, 3.0, -6.752], [-6.718, -3.018, -6.719], [-6.463, -0.01, -6.738], [-6.708, 2.953, -6.715], [0.024, 2.856, -5.884], [-2.537, -1.46, -5.891], [-4.953, 2.916, -5.915], [-4.992, 0.028, -5.298], [-7.476, -4.331, -5.248], [-2.485, 4.318, -5.32], [-3.256, -0.124, -4.528], [-0.764, 1.562, -4.502], [-3.459, 2.877, -4.539], [-5.721, 4.192, -4.516], [-3.257, 5.877, -4.527], [-5.948, -1.439, -4.517], [-0.746, 4.195, -4.529], [-5.742, 1.583, -4.499], [-0.991, 7.177, -4.507], [-2.492, 1.439, -3.657], [-4.984, -2.878, -3.657], [0.0, 5.755, -3.657], [0.0, 2.878, -3.064], [-2.492, -1.439, -3.064], [-4.984, 2.878, -3.064], [-6.72, 0.128, -2.24], [-1.736, 2.75, -2.24], [-6.498, -2.878, -2.24], [-1.736, 0.128, -2.24], [-4.228, -1.567, -2.24], [-1.513, 5.755, -2.24], [-4.228, 4.445, -2.24], [-6.72, 2.75, -2.24], [-4.005, 1.439, -2.24], [-4.984, 0.0, -1.417], [-7.476, -4.316, -1.417], [-2.492, 4.316, -1.417], [-2.492, 1.439, -0.823], [-4.984, 5.755, -0.823], [-7.476, 1.439, -0.823], [-0.757, 1.311, 0.0], [-5.741, -1.311, 0.0], [-0.979, 4.316, 0.0], [-3.249, 5.627, 0.0], [-0.757, 7.322, 0.0], [-3.471, 0.0, 0.0], [-5.741, 1.311, 0.0], [-3.249, 3.006, 0.0], [-5.963, 4.316, 0.0], [0.0, 2.878, 0.823], [-2.492, -1.439, 0.823], [-4.984, 2.878, 0.823], [-4.984, 0.0, 1.417], [-7.476, -4.316, 1.417], [-2.492, 4.316, 1.417], [-4.228, 1.567, 2.24], [-6.72, -0.128, 2.24], [-4.005, -1.439, 2.24], [-6.72, -2.75, 2.24], [-1.736, -0.128, 2.24], [-6.498, 2.878, 2.24], [-1.736, 5.884, 2.24], [-4.228, 4.188, 2.24], [-1.513, 2.878, 2.24], [-2.492, 1.439, 3.064], [-4.984, -2.878, 3.064], [0.0, 5.755, 3.064], [0.0, 2.878, 3.657], [-2.492, -1.439, 3.657], [-4.984, 2.878, 3.657], [-5.75, -1.566, 4.5], [-3.232, 0.126, 4.515], [-5.969, 1.45, 4.533], [-0.756, 7.048, 4.547], [-5.747, 4.428, 4.514], [-0.985, 1.455, 4.51], [-3.258, 2.742, 4.519], [-0.747, 4.448, 4.539], [-3.459, 5.756, 4.511], [-4.983, 0.005, 5.263], [-7.489, -4.307, 5.276], [-2.489, 4.307, 5.282], [-2.474, 1.45, 5.914], [-5.007, -2.882, 5.865], [0.004, 5.741, 5.957], [-1.468, -0.038, 6.712], [-4.247, -1.34, 6.699], [-4.24, 1.299, 6.724], [-6.711, -3.036, 6.728], [-4.02, 4.349, 6.725], [-1.724, 3.031, 6.764], [-6.53, 0.004, 6.847], [-1.715, 5.648, 6.893], [-6.703, 2.949, 6.914], [-2.529, -1.428, 7.493], [-4.95, 2.893, 7.51], [-7.442, -1.5, 7.62], [-4.882, -0.026, 8.065], [-2.576, 4.242, 8.111], [-0.066, 0.037, 8.122], [-3.116, -0.242, 8.807], [-3.671, 2.919, 8.896], [-0.781, 1.6, 8.92], [-5.988, -1.409, 9.01], [-3.252, 5.699, 9.255], [-5.95, 4.342, 9.256], [-0.715, 7.186, 9.412], [-1.122, 4.159, 9.406], [-5.469, 1.182, 9.467], [-5.004, -2.788, 9.952], [-1.629, 5.712, 10.277], [-1.121, 2.499, 10.407], [-4.188, 2.218, 10.436], [-6.139, -0.158, 10.496], [-6.857, 3.378, 10.582], [-2.82, -0.338, 10.563], [-4.503, -1.08, 10.771], [-2.525, 1.51, 12.617], [-0.353, 3.969, 12.73], [-6.771, -3.436, 12.74], [-1.42, 7.057, 12.746], [-3.592, 4.549, 12.736], [-5.728, 2.109, 12.777], [-4.664, -1.011, 12.838], [-6.442, -1.594, 13.937], [-0.029, 5.799, 13.919], [-2.168, 3.345, 13.87], [-4.294, 0.851, 13.91], [-1.078, 0.289, 13.869], [-3.22, 6.386, 13.885], [-5.356, 3.972, 13.887], [-5.006, -2.853, 15.101], [-6.098, 0.26, 15.115], [-0.756, 2.111, 15.044], [-2.84, -0.355, 15.05], [-7.137, 3.346, 15.072], [-1.809, 5.188, 15.065], [-3.928, 2.7, 15.045], [-6.837, -3.445, 17.229], [-0.426, 3.923, 17.232], [-2.514, 1.493, 17.226], [-4.605, -0.969, 17.228], [-1.453, 7.046, 17.228], [-3.56, 4.525, 17.231], [-5.688, 2.143, 17.231], [-5.007, -2.838, 19.364], [-6.076, 0.253, 19.362], [-0.741, 2.099, 19.4], [-2.868, -0.361, 19.39], [-7.142, 3.331, 19.385], [-1.804, 5.178, 19.387], [-3.937, 2.714, 19.405], [-6.43, -1.597, 20.538], [-0.017, 5.796, 20.547], [-2.16, 3.335, 20.568], [-4.303, 0.867, 20.556], [-1.09, 0.25, 20.555], [-3.233, 6.413, 20.54], [-5.362, 3.949, 20.554], [-6.781, -3.451, 21.71], [-0.372, 3.953, 21.72], [-2.513, 1.478, 21.731], [-4.653, -0.988, 21.701], [-1.448, 7.03, 21.703], [-3.583, 4.573, 21.724], [-5.723, 2.096, 21.732], [-5.021, -2.812, 23.88], [-6.054, 0.211, 23.874], [-0.71, 2.093, 23.873], [-2.881, -0.407, 23.876], [-7.198, 3.352, 23.879], [-1.804, 5.22, 23.883], [-3.931, 2.726, 23.873], [-6.797, -3.438, 26.048], [-0.358, 3.936, 26.035], [-2.506, 1.476, 26.019], [-4.646, -1.002, 26.062], [-1.475, 7.062, 26.086], [-3.593, 4.578, 26.032], [-5.722, 2.107, 26.009], [-6.445, -1.603, 27.25], [-0.033, 5.828, 27.168], [-2.119, 3.325, 27.182], [-4.285, 0.855, 27.189], [-1.124, 0.266, 27.247], [-3.244, 6.379, 27.261], [-5.38, 3.973, 27.205]]}, "structure_relaxed_in_r2scan": {"lattice_angstrom": [[0.0, 8.633, 0.0], [-7.476, -4.317, 0.0], [0.927, 1.407, 43.243]], "species": ["Nb", "Nb", "Nb", "Nb", "Nb", "Nb", "Nb", "Al", "Al", "Al", "Al", "Al", "Al", "O", "O", "O", "O", "O", "O", "O", "O", "Al", "O", "Ga", "Ga", "Ga", "Ga", "Ga", "O", "O", "O", "O", "O", "O", "O", "O", "O", "Ga", "Ga", "Ga", "Ga", "Ga", "Ga", "O", "O", "O", "O", "O", "O", "O", "O", "O", "Ga", "Ga", "Ga", "Ga", "Ga", "Ga", "O", "O", "O", "O", "O", "O", "O", "O", "O", "Ga", "Ga", "Ga", "Ga", "Ga", "Ga", "O", "O", "O", "O", "O", "O", "O", "O", "O", "Ga", "Ga", "Ga", "Ga", "Ga", "Ga", "O", "O", "O", "O", "O", "O", "O", "O", "O", "Ga", "Ga", "Ga", "Ga", "Ga", "Ga", "O", "O", "O", "O", "O", "O", "O", "O", "O", "Ga", "Ga", "Ga", "Ga", "Ga", "Ga", "O", "O", "O", "O", "O", "O", "O", "O", "O", "Ga", "Ga", "Ga", "Ga", "Ga", "Ga", "O", "O", "O", "O", "O", "O", "O", "O", "O", "Ga", "Ga", "Ga", "Ga", "Ga", "Ga", "O", "O", "O", "O", "O", "O", "O", "O", "O", "Al", "Al", "Al", "Al", "Al", "Al", "Al", "O", "Nb", "Nb", "Nb", "Nb", "Nb", "Nb", "Nb", "C", "C", "C", "C", "C", "C", "C", "Nb", "Nb", "Nb", "Nb", "Nb", "Nb", "Nb", "Al", "Al", "Al", "Al", "Al", "Al", "Al", "Nb", "Nb", "Nb", "Nb", "Nb", "Nb", "Nb", "C", "C", "C", "C", "C", "C", "C", "Nb", "Nb", "Nb", "Nb", "Nb", "Nb", "Nb", "Al", "Al", "Al", "Al", "Al", "Al", "Al", "Nb", "Nb", "Nb", "Nb", "Nb", "Nb", "Nb", "C", "C", "C", "C", "C", "C", "C"], "cartesian_positions_angstrom": [[-4.855, 1.326, -14.897], [-6.985, -1.074, -14.848], [-0.624, 6.252, -14.835], [-5.945, 4.412, -14.854], [-3.813, -1.778, -14.814], [-2.731, 3.784, -14.874], [-1.656, 0.65, -14.805], [-6.243, 1.092, -12.687], [-3.945, 2.74, -12.679], [-5.891, -1.813, -12.448], [-3.169, -0.158, -12.484], [-1.267, 3.794, -12.55], [-0.046, 8.414, -12.085], [-4.059, -1.767, -11.953], [-6.521, -0.206, -11.364], [-3.765, 1.29, -11.501], [-1.594, 5.32, -11.479], [-6.733, 2.504, -11.458], [-6.635, -3.072, -11.368], [-4.268, 3.84, -11.248], [-1.753, -0.32, -11.171], [-3.361, 5.349, -11.235], [-1.294, 2.733, -11.091], [-2.387, 1.512, -10.262], [-0.038, 5.514, -10.295], [-7.237, -1.786, -9.968], [-5.006, 2.998, -9.73], [-2.335, -1.289, -9.587], [-3.232, 5.719, -9.402], [-5.882, 1.454, -9.055], [-5.707, -1.548, -8.941], [-3.233, 2.747, -8.952], [-3.242, 0.159, -8.93], [-0.663, 7.022, -8.928], [-0.927, 1.352, -8.921], [-0.644, 4.382, -8.895], [-5.776, 4.398, -8.85], [-5.002, -0.003, -8.166], [-2.418, 4.313, -8.193], [-7.444, 4.278, -8.037], [-5.052, -2.872, -7.689], [-7.457, 1.403, -7.509], [-2.477, 1.443, -7.481], [-4.199, -1.352, -6.803], [-3.974, 4.358, -6.813], [-1.742, 5.633, -6.758], [-1.518, -0.023, -6.697], [-4.223, 1.319, -6.715], [-1.712, 3.008, -6.714], [-6.715, -3.022, -6.675], [-6.461, 0.007, -6.689], [-6.722, 2.961, -6.664], [0.025, 2.869, -5.894], [-2.523, -1.456, -5.894], [-4.956, 2.916, -5.918], [-4.988, 0.023, -5.304], [-7.475, -4.325, -5.261], [-2.482, 4.323, -5.335], [-3.257, -0.13, -4.489], [-0.757, 1.565, -4.466], [-3.462, 2.889, -4.503], [-5.724, 4.189, -4.484], [-3.249, 5.879, -4.492], [-5.952, -1.434, -4.48], [-0.752, 4.193, -4.492], [-5.733, 1.577, -4.46], [-0.989, 7.189, -4.469], [-2.492, 1.439, -3.657], [-4.984, -2.878, -3.657], [0.0, 5.755, -3.657], [0.0, 2.878, -3.064], [-2.492, -1.439, -3.064], [-4.984, 2.878, -3.064], [-6.72, 0.128, -2.24], [-1.736, 2.75, -2.24], [-6.498, -2.878, -2.24], [-1.736, 0.128, -2.24], [-4.228, -1.567, -2.24], [-1.513, 5.755, -2.24], [-4.228, 4.445, -2.24], [-6.72, 2.75, -2.24], [-4.005, 1.439, -2.24], [-4.984, 0.0, -1.417], [-7.476, -4.316, -1.417], [-2.492, 4.316, -1.417], [-2.492, 1.439, -0.823], [-4.984, 5.755, -0.823], [-7.476, 1.439, -0.823], [-0.757, 1.311, 0.0], [-5.741, -1.311, 0.0], [-0.979, 4.316, 0.0], [-3.249, 5.627, 0.0], [-0.757, 7.322, 0.0], [-3.471, 0.0, 0.0], [-5.741, 1.311, 0.0], [-3.249, 3.006, 0.0], [-5.963, 4.316, 0.0], [0.0, 2.878, 0.823], [-2.492, -1.439, 0.823], [-4.984, 2.878, 0.823], [-4.984, 0.0, 1.417], [-7.476, -4.316, 1.417], [-2.492, 4.316, 1.417], [-4.228, 1.567, 2.24], [-6.72, -0.128, 2.24], [-4.005, -1.439, 2.24], [-6.72, -2.75, 2.24], [-1.736, -0.128, 2.24], [-6.498, 2.878, 2.24], [-1.736, 5.884, 2.24], [-4.228, 4.188, 2.24], [-1.513, 2.878, 2.24], [-2.492, 1.439, 3.064], [-4.984, -2.878, 3.064], [0.0, 5.755, 3.064], [0.0, 2.878, 3.657], [-2.492, -1.439, 3.657], [-4.984, 2.878, 3.657], [-5.741, -1.565, 4.464], [-3.245, 0.128, 4.479], [-5.972, 1.438, 4.48], [-0.752, 7.052, 4.493], [-5.751, 4.436, 4.469], [-0.989, 1.442, 4.475], [-3.255, 2.742, 4.482], [-0.756, 4.447, 4.492], [-3.463, 5.744, 4.472], [-4.99, 0.005, 5.269], [-7.486, -4.316, 5.285], [-2.491, 4.302, 5.292], [-2.488, 1.432, 5.933], [-5.008, -2.891, 5.868], [0.005, 5.734, 5.943], [-1.489, -0.063, 6.681], [-4.214, -1.351, 6.661], [-4.259, 1.311, 6.694], [-6.727, -3.026, 6.674], [-4.033, 4.326, 6.698], [-1.728, 3.019, 6.719], [-6.52, -0.015, 6.767], [-1.722, 5.622, 6.802], [-6.703, 2.961, 6.796], [-2.515, -1.494, 7.546], [-5.006, 2.916, 7.582], [-7.436, -1.49, 7.624], [-4.838, -0.046, 8.036], [-2.584, 4.202, 8.105], [-0.103, 0.035, 8.105], [-3.087, -0.249, 8.79], [-3.664, 2.893, 8.887], [-0.774, 1.612, 8.871], [-5.946, -1.428, 8.926], [-3.218, 5.722, 9.149], [-5.914, 4.299, 9.106], [-0.626, 7.145, 9.26], [-1.097, 4.155, 9.3], [-5.455, 1.141, 9.362], [-4.993, -2.791, 9.917], [-1.552, 5.747, 10.221], [-1.142, 2.504, 10.384], [-4.191, 2.149, 10.43], [-6.125, -0.17, 10.461], [-6.785, 3.365, 10.522], [-2.827, -0.329, 10.569], [-4.516, -1.114, 10.746], [-2.537, 1.535, 12.618], [-0.341, 4.003, 12.698], [-6.75, -3.381, 12.722], [-1.43, 7.09, 12.712], [-3.575, 4.587, 12.735], [-5.72, 2.129, 12.748], [-4.627, -0.925, 12.81], [-6.416, -1.54, 13.886], [-0.025, 5.839, 13.886], [-2.167, 3.368, 13.845], [-4.276, 0.896, 13.912], [-1.081, 0.323, 13.819], [-3.211, 6.426, 13.862], [-5.36, 3.987, 13.851], [-5.004, -2.816, 15.067], [-6.1, 0.282, 15.076], [-0.748, 2.139, 15.021], [-2.842, -0.336, 15.048], [-7.138, 3.373, 15.042], [-1.803, 5.214, 15.056], [-3.926, 2.733, 15.047], [-6.806, -3.397, 17.22], [-0.401, 3.977, 17.228], [-2.505, 1.522, 17.219], [-4.629, -0.93, 17.226], [-1.428, 7.084, 17.222], [-3.568, 4.584, 17.223], [-5.704, 2.151, 17.229], [-5.005, -2.818, 19.377], [-6.078, 0.267, 19.386], [-0.737, 2.116, 19.395], [-2.868, -0.349, 19.392], [-7.14, 3.35, 19.39], [-1.805, 5.201, 19.389], [-3.936, 2.733, 19.395], [-6.423, -1.57, 20.556], [-0.012, 5.83, 20.561], [-2.154, 3.366, 20.566], [-4.294, 0.895, 20.563], [-1.086, 0.28, 20.561], [-3.224, 6.445, 20.559], [-5.354, 3.979, 20.562], [-6.776, -3.407, 21.725], [-0.368, 3.995, 21.732], [-2.505, 1.525, 21.734], [-4.642, -0.947, 21.728], [-1.435, 7.075, 21.729], [-3.573, 4.612, 21.737], [-5.707, 2.143, 21.742], [-5.029, -2.812, 23.9], [-6.061, 0.25, 23.896], [-0.717, 2.109, 23.896], [-2.864, -0.361, 23.888], [-7.156, 3.377, 23.9], [-1.792, 5.213, 23.906], [-3.918, 2.734, 23.896], [-6.8, -3.401, 26.096], [-0.347, 3.967, 26.088], [-2.503, 1.502, 26.065], [-4.637, -0.961, 26.076], [-1.449, 7.084, 26.086], [-3.581, 4.608, 26.06], [-5.722, 2.142, 26.052], [-6.405, -1.56, 27.303], [-0.021, 5.846, 27.225], [-2.123, 3.35, 27.235], [-4.275, 0.864, 27.241], [-1.132, 0.28, 27.274], [-3.231, 6.434, 27.263], [-5.387, 3.962, 27.265]]}}], "notes_on_the_results": {"notes": ["in cell 1 one or more of the contact's atoms have at least four O neighbours, as in their oxide, which the mixed layer's thickness can miss; the barrier is that of this reacted interface", "in cell 1 the two interfaces together hold much more O than the semiconductor's formula gives, as the search could add and remove atoms; a real contact with less O to draw on could have another barrier", "at electron barriers under 0.27 eV the Fermi level is inside r²SCAN's own conduction band, whose electrons may hold the barrier up", "a negative interface energy may mean that the two crystals gain by reacting, or may come from where a free chemical potential was put in its range. The barrier is that of the arrangements found, and another search could give a different one", "the search could add or remove atoms at the chemical potentials given, as if from a reservoir, and the interface energy includes what that gained; had the two crystals been their only source, with pure elements left over, the same cells would give 1.70 J/m², or less if those elements reacted in turn"]}, "run_times": ["structure search with the learned potential PET-MAD (235 atoms): 1,626 s on 16 vCPUs (AMD EPYC).", "r²SCAN relaxation in our DFT code (235 atoms): 1,121 s on 16 vCPUs (Intel Xeon).", "r²SCAN single point in our DFT code (235 atoms): 527 s on 60 vCPUs (AMD EPYC)."]}